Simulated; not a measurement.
{"step": "CHNH* → HCN* + H*", "face": "δ-Ni₂Si(100)", "about": "Part of a network of reactions for the thermal atomic layer deposition of Ni2Si on itself. The slab was cut from the crystal at rev-vdW-DF2's lattice (a = 5.016, b = 3.715, c = 7.040 Å), and is 6.9 Å thick, with its lowest 44% of atoms held and Ni outermost. In rev-vdW-DF2 it had the lowest surface energy, by only 1 to 3%, of 57 endings of 9 low-index faces that aren't polar, each in its smallest cell, at chemical potentials midway between those of the film's equilibria with its two neighbouring solids. In rev-vdW-DF2's tests of this slab with Cl, CO and an adatom, a finer k-mesh than the energies' moved an energy of adsorption by up to 0.007 eV (0.5%), a wider cell (where the site was the same) by 0.009 eV (0.7%), and more held layers by 0.07 eV (5.0%), where the percentages are of those energies' mean size. The film is taken to be this form of the crystal, though it may grow in another, or be amorphous.", "method": "Plane-wave PAW DFT in our DFT code. rev-vdW-DF2 made the structures and vibrations, from starts that learned potentials proposed, and r²SCAN+rVV10, optB88-vdW and RPBE are single points on those structures. optB88-vdW is close kin to rev-vdW-DF2, so their agreement shows little, and RPBE has no dispersion, so it binds large fragments too weakly. A star marks what is adsorbed. Each fragment is alone in its cell on a clean face, where a film that grows is crowded and rough. Energies are electronic, with no zero-point energy unless they say so. The slab is Ni48Si24, with its lowest 32 atoms held, in a cell of 1.05 nm² by 22.5 Å, with a dipole correction. Its k-mesh is 2×2 shifted for structures and 3×3 for energies, which are extrapolated from a Gaussian smearing of 0.2 eV. Each energy had a search for lower electronic states. rev-vdW-DF2's also tested for a magnet, and the other methods have spin only where it found one. Wavenumbers are with the slab held still, so by the reduced mass the stretch of a bond to one of its atoms is too low, by up to about half where that atom is much the lighter. Reactants and products are each at their lowest found, and apart, from runs that aren't among those timed here. Atoms count as bonded within 1.22 times the sum of their covalent radii plus 0.1 Å, and hollows of different stacking aren't told apart.", "search": "The learned potential PET-MAD began 18 scans and 40 guesses with the bonds half made, and refined the lowest, which it also tried at 24 other places. Another learned potential climbed from 32 copies of the lowest tops. DFT tried 3 of the lowest paths, and a lower one may exist. Moves between sites and conformers are taken to be faster than the step. One calculator jumped between all these structures, which is the likely cause of any warning on its trajectory's energy.", "known_errors": ["Against 15 barriers of small molecules on Ru, Rh, Ir and NiAl, derived from measurements (three are those of functionals that match molecular beams, one of them RPBE), the mean absolute error was 0.41 eV (46% of the mean size) in rev-vdW-DF2, 0.50 (55%) in r²SCAN+rVV10, 0.35 (39%) in optB88-vdW and 0.16 (18%) in RPBE. On average rev-vdW-DF2 put the 7 from the gas 0.56 eV (77%) too low, the 5 splittings on the surface 0.29 eV (31%) too low and the 3 recombinations 0.28 eV (22%) too high. In rev-vdW-DF2, 29 differences between them of over 0.2 eV (0.87 on average) were 58% off, and 86% had the right sign. So rev-vdW-DF2 missed our pass mark (0.2 eV and 25%, with differences under 50% off and 85% right in sign). RPBE met it. Trends between faces are barely tested. No measured case had a halogen, a precursor or a large ligand, or was on Mo or a silicide.", "A random 162 steps were searched again on PET-MAD alone, about three times as hard and from another seed. In rev-vdW-DF2 its top was over 0.1 eV lower (about 14% of a typical barrier) in 24, and that much higher in 11. Only 10 of the lower ones were converged saddles that lead to the products, and those were at most 0.5 eV lower.", "As a test of the program alone, VASP made r²SCAN+rVV10 single points on the same structures for 1099 steps of smaller fragments without spin. Its barriers differed from our DFT code's by a mean 0.004 eV (0.6% of their mean size), and by at most 0.03."], "outcome": "The top is a saddle that was converged on DFT's forces, with a negative curvature along its mode. DFT relaxations from its two sides gave the structures before and after it. Those could stop at 0.05 eV/Å, so either may be a shelf and no true minimum.", "top_above_the_reactants_eV": {"rev-vdW-DF2": 1.42, "r²SCAN+rVV10": 1.44, "optB88-vdW": 1.5, "RPBE": 1.44, "range": "0.08 eV, 6% of their mean size (0.08 eV without RPBE)"}, "reaction_energy_eV": {"rev-vdW-DF2": 0.42, "r²SCAN+rVV10": 0.41, "optB88-vdW": 0.47, "RPBE": 0.46, "range": "0.06 eV, 14% of their mean size (0.06 eV without RPBE)", "signs": "agree"}, "rates": {"about": "By transition-state theory, at kT/h over the highest in free energy of the top and the two sides, with no tunnelling, diffusion or count of equivalent paths. Where two fragments meet, a constant is per site, and is to be multiplied by both coverages. The adsorbate's atoms vibrate harmonically on a rigid slab, with imaginary modes and those under 50 cm⁻¹ raised to that, which understates the entropy of what is loosely bound.", "°C": [200, 300, 400], "forward": {"rev-vdW-DF2_zero_point_change_to_the_top_eV": -0.22, "rev-vdW-DF2_prefactor_over_the_top_at_300_°C_per_s": "1.7e+13", "log10_rate_constant_per_s": {"rev-vdW-DF2": [0.4, 2.7, 4.3], "r²SCAN+rVV10": [0.2, 2.5, 4.2], "optB88-vdW": [-0.4, 2.0, 3.8], "RPBE": [0.2, 2.6, 4.3], "range": [0.8, 0.7, 0.5], "range_without_RPBE": [0.8, 0.7, 0.5]}}, "backward": {"rev-vdW-DF2_zero_point_change_to_the_top_eV": -0.04, "rev-vdW-DF2_prefactor_over_the_top_at_300_°C_per_s": "6.3e+12", "log10_rate_constant_per_s": {"rev-vdW-DF2": [2.5, 4.3, 5.6], "r²SCAN+rVV10": [2.1, 4.0, 5.3], "optB88-vdW": [2.2, 4.1, 5.4], "RPBE": [2.7, 4.5, 5.8], "range": [0.6, 0.5, 0.5], "range_without_RPBE": [0.4, 0.3, 0.3]}}}, "in_rev-vdW-DF2": {"apart": {"CHNH*": "C to 1 Ni; N to 1 Ni", "HCN*": "C to 1 Ni; N to 1 Ni", "H*": "H to 2 Ni"}, "along_the_path": {"before": {"eV_against_the_top_on_the_structures_mesh": -0.63, "parting_N3–H4_Å": 1.03, "bonded": "C to 2 Ni; N to 1 Ni"}, "top": {"eV_against_the_top_on_the_structures_mesh": 0.0, "parting_N3–H4_Å": 1.39, "bonded": "C to 1 Ni; N to 1 Ni; H to 1 Ni"}, "after": {"eV_against_the_top_on_the_structures_mesh": -0.83, "parting_N3–H4_Å": 2.54, "bonded": "C to 1 Ni; N to 1 Ni; H to 2 Ni"}}, "at_the_top": {"bonds_to_the_slab_Å": {"C1–Ni(s)": [1.9], "N3–Ni(s)": [1.96], "H4–Ni(s)": [1.65]}, "own_bonds_Å": {"C1–H2": 1.11, "C1–N3": 1.26}, "bader_charge_e": -0.39, "bader_charges_e": {"C1": 0.51, "H2": 0.1, "N3": -1.07, "H4": 0.08}, "work_function_eV": {"clean": 4.95, "with_it": 4.95}, "d_band_centre_of_the_bonded_atoms_when_clean_eV": -1.33, "largest_move_of_a_slab_atom_Å": 0.49, "wavenumbers_cm-1": "1149i 117 212 320 337 403 678 796 974 1345 1529 2864", "structure_Å": "C1 0.00 0.00 1.52; H2 -0.76 -0.03 2.33; N3 1.08 -0.62 1.70; H4 2.09 -0.16 0.86; Ni(s) -0.84 0.85 0.05; Ni(s) 1.70 -1.57 0.10"}}, "run_times": ["a search for a fragment's poses with the learned potential PET-MAD (76 atoms): 144 s on 16 vCPUs (AMD EPYC).", "a search for a step's saddles with the learned potential PET-MAD (76 atoms): 963 s on 16 vCPUs (Intel Xeon).", "rev-vdW-DF2 search for a saddle and its ends in our DFT code, with the learned potential PET-MAD choosing the steps, 2 runs (76 atoms): 390 to 924 s each on 16 vCPUs (AMD EPYC, Intel Xeon).", "rev-vdW-DF2 relaxation of a slab in our DFT code (72 atoms): 23 s on 16 vCPUs (AMD EPYC).", "rev-vdW-DF2 single point on a slab in our DFT code, with a search for lower electronic states, 3 runs (72 to 76 atoms): 21 to 255 s each on 16 vCPUs (AMD EPYC).", "r²SCAN+rVV10 single point on a slab in our DFT code, with a search for lower electronic states, 2 runs (72 to 76 atoms): 89 to 149 s each on 16 vCPUs (AMD EPYC).", "optB88-vdW single point on a slab in our DFT code, with a search for lower electronic states, 2 runs (72 to 76 atoms): 32 to 104 s each on 16 vCPUs (AMD EPYC, Intel Xeon).", "RPBE single point on a slab in our DFT code, with a search for lower electronic states, 2 runs (72 to 76 atoms): 26 to 32 s each on 16 vCPUs (AMD EPYC).", "searches for saddles and their ends with a learned potential, and not DFT (76 atoms): 6 s on one shared H100.", "rev-vdW-DF2 force constants of an adsorbate by finite differences in our DFT code (76 atoms): 663 s on 16 vCPUs (Intel Xeon)."]}